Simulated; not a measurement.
{"formula": "Rh2AuAl", "space_group": "P4/mmm", "property": "relaxed structure and formation energy", "method": {"name": "r²SCAN", "program": "dft", "known_error": "On alloys and other crystals with few anions or none in our tests, it missed measured formation enthalpies by 0.05 eV per atom and volumes by 1.5% on average. Its competing phases and elements may have used any of our builds. Put on one zero, their energies agreed within 0.13 meV per atom in nine of ten, but about one magnetic run in fifty ended in another state."}, "notes": ["A learned potential took the relaxation's first steps, and DFT finished it. No distortion of lower symmetry was looked for, except any that an order of spins or orbitals brings, so the crystal may be unstable against one.", "The values with spin–orbit coupling rest on a further run, with no atom moved. All the others leave it out.", "The hull is built from a list of measured and predicted phases of these elements, in the same method. Most of those were relaxed by a learned potential and then loosely by DFT, which in a few left the potential's cell as it was.", "In our tests the cohesive energies of 22 transition metals missed by 0.4 eV per atom on average, and a compound carries its elements' errors in proportion.", "The states at the Fermi level are averaged over about 0.1 eV.", "The formation energy is relative to fcc Rh, fcc Au and fcc Al.", "Our list of phases has no other structure of this formula, so none was compared."], "structure": {"cell": {"a": 2.916, "c": 6.828}, "sites": [["Rh", "2g", 0, 0, 0.2863], ["Au", "1c", 0.5, 0.5, 0], ["Al", "1d", 0.5, 0.5, 0.5]], "relaxed_in": "r²SCAN", "before_relaxation": {"source": "a calculated one from the Alexandria database", "space_group": "P4/mmm", "cell": {"a": 2.959, "c": 6.812}, "sites": [["Rh", "2g", 0, 0, 0.2854], ["Au", "1c", 0.5, 0.5, 0], ["Al", "1d", 0.5, 0.5, 0.5]]}}, "values": {"formation_energy_eV_per_atom": -0.494, "energy_above_hull_meV_per_atom": 89, "cohesive_energy_eV_per_atom": 4.97, "band_gap_eV": 0.0, "states_at_fermi_level_per_eV_per_atom": 0.67, "unenhanced_sommerfeld_coefficient_mJ_per_K2_per_mol_of_atoms": 1.57, "density_g_per_cm3": 12.29, "volume_Å3_per_atom": 14.51, "magnetic_order": "none", "formation_energy_with_spin_orbit_eV_per_atom": -0.499, "band_gap_with_spin_orbit_eV": 0.0, "states_at_fermi_level_with_spin_orbit_per_eV_per_atom": 0.69, "dimensions_of_bonding": 3, "is_polar": false, "nearest_neighbours_Å": {"Rh–Al": 2.53, "Rh–Au": 2.84}, "neighbours": {"Rh": "4 Al at 2.53 Å, 4 Au at 2.84 Å and 5 Rh at 2.92 Å", "Au": "8 Rh at 2.84 Å and 4 Au at 2.92 Å [cuboctahedron]", "Al": "8 Rh at 2.53 Å and 4 Al at 2.92 Å [distorted cuboctahedron]"}, "shortest_distances_of_other_pairs_Å": {"Au–Al": 3.41}, "lowest_mixture_of_other_formulas": [{"formula": "RhAl", "space_group": "Pm-3m", "share_of_atoms": 0.5, "formation_energy_eV_per_atom": -1.167, "structure_is_from": "the Materials Project"}, {"formula": "Au", "share_of_atoms": 0.25}, {"formula": "Rh", "share_of_atoms": 0.25}], "energy_above_that_mixture_meV_per_atom": 89}, "notes_on_the_results": {"notes": ["No lower state came from starting with parallel or opposed spins. The first, coarse run had moments, which died in the relaxation."]}, "run_times": {"relaxation_and_ground_state": ["The learned potential PET-MAD, first guess at the structure, which DFT may not use (4 atoms): 13 s on 4 vCPUs (AMD EPYC).", "r²SCAN single point, 10 runs: from 5 s (4 atoms, 576 k-points, light settings) to 14 s (8 atoms, 288 k-points, spin-polarised, light settings) on 4 vCPUs, summing to 1.8 min.", "r²SCAN relaxation, 2 runs (4 atoms, 648 k-points, spin-polarised, 5 steps): 15 to 16 s each on 4 vCPUs (AMD EPYC).", "r²SCAN relaxation (4 atoms, 3,584 k-points, 5 steps): 9 s on 16 vCPUs (AMD EPYC).", "r²SCAN single point with band energies (4 atoms, 726 k-points, bands at 325 k-points): 10 s on 4 vCPUs (AMD EPYC).", "r²SCAN single point with density of states (4 atoms, 2,744 k-points): 20 s on 4 vCPUs (AMD EPYC).", "r²SCAN+SOC single point with density of states (4 atoms, 2,744 k-points): 17 s on 16 vCPUs (AMD EPYC).", "Together these used 19 vCPU-minutes."]}}